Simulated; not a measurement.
{"formula": "SrNiAs2", "space_group": "Cmcm", "property": "optical response and colour of a metal", "method": {"name": "r²SCAN", "program": "dft", "known_error": "In our tests on 21 metals, its reflectance near 633 nm missed the measured one by 4 percentage points in the median, but by 19 to 28 in copper, TiN and AuAl₂, and in an earlier test by 38 in VN."}, "notes": ["The spectrum is that of independent particles, without local fields or spin–orbit coupling. The free electrons' damping isn't calculated, but taken as 0.1 eV. The transitions between bands are smeared by 0.1 eV, and their lifetimes, which would smooth peaks and dips, are left out.", "A reflectance is a flat surface's at normal incidence, and the colour is that of its mirror reflection in daylight. They and ε are means over polarisations. The film is free-standing and has that mean ε, and the sunlight is AM1.5G. The sphere is far smaller than the wavelength, and a value for a range is a mean over photon energy.", "The lowest plasmon is taken as the first energy at which ε₁ rises through zero with an ε₂ under 2, or under 5 if that zero is sharp. The strongest peak of energy loss can lie far higher. Over 8 eV ε₁ often grazes zero, so the plasmon can be many eV wide, and another zero could have counted. Its energy hasn't been tested against measurement."], "values": {"unscreened_plasma_energy_of_free_electrons_eV": 3.79, "least_unscreened_plasma_energy_over_polarisations_eV": 2.26, "polarisation_of_plasmon_and_onset": "along c", "lowest_plasmon_eV": 15.21, "interband_onset_eV": null, "reflectance_percent": {"450 nm": 38, "550 nm": 44, "633 nm": 50, "650 nm": 51}, "permittivity_at_633_nm": {"ε1": -0.87, "ε2": 12}, "interband_ε2": {"0.5 eV": 59, "0.75 eV": 35, "1 eV": 23, "1.25 eV": 17, "1.5 eV": 16, "2 eV": 12, "3 eV": 8.3, "5 eV": 7.6}, "plasmonic_quality_−ε1/ε2_at_633_nm": 0.07, "colour_CIELAB": {"L*": 73, "a*": 2, "b*": 8, "C*": 8}, "sunlight_absorbed_by_an_opaque_piece_percent": 45, "daylight_through_a_10_nm_film_percent": 37, "width_of_hyperbolic_range_eV": 0.0, "absorption_of_a_small_sphere_in_water_um2_per_um3": {"400 to 700 nm": 22, "700 to 1350 nm": 7.3}, "mean_interband_ε2_from_800_to_2500_nm": 28}, "structure": {"cell": {"a": 4.42, "b": 16.346, "c": 4.425}, "sites": [["Sr", "4c", 0, 0.1054, 0.25], ["Ni", "4c", 0, 0.312, 0.25], ["As", "4c", 0, 0.4567, 0.25], ["As", "4c", 0, 0.7492, 0.25]], "relaxed_in": "r²SCAN", "starting_structure": "a calculated one, made by putting other elements into a structure from the Materials Project or the Crystallography Open Database and relaxing it with the learned potential PET-OMat"}, "ground_state": {"method": "r²SCAN", "program": "dft", "energy_above_hull_meV_per_atom": 0, "magnetic_order": "none"}, "notes_on_the_results": {"notes": ["The free electrons' plasma energy is 3.79 eV (3.9 along a, 2.3 along b and 4.7 along c). The plasmon is given for light polarised along c, where the crystal conducts best. That polarisation's ε₁ first rises through zero at 2.97 eV, but with an ε₂ of 8.8 that is too damped to count as a plasmon. The lowest zero that is sharp, or has little loss, is the plasmon at 15.21 eV.", "Up to 8 eV, the mean ε₂ of the transitions between bands has a local peak of 10 at 4.2 eV. For light polarised along c, the ε₂ of the transitions between bands is already over 1 at 0.3 eV, the lowest energy that is looked at, so no onset is given. A clear window, in which it stays under 1 just above the plasmon, is looked for only where the plasmon lies under 5 eV.", "At 633 nm, by axis, ε is −1.1 + 6.4i along a, 6.2 + 19i along b and −7.7 + 11i along c. Depending on the polarisation, it reflects 39% along a, 49% along b and 62% along c, a contrast of 23 points.", "The absorption of a small sphere of it in water has no strong, clear peak between 0.5 and 5 eV, but rises to 58 μm² per μm³ by 5 eV. The sphere's plasmon needs ε₁ near −3.5 and a small ε₂.", "From 0.61 eV to 3.05 eV, ε₁ is negative for one polarisation and positive for another, and that is the widest of several such stretches. But to count as hyperbolic it has to be larger in size than ε₂ in both, and no such range is 0.05 eV wide. Within that stretch it comes nearest at 1.07 eV, where ε is −17 + 15i along a, 12 + 18i along b and −31 + 35i along c."]}, "run_times": {"this_property": ["r²SCAN single point with independent-particle optics (8 atoms, 384 k-points, 192-point k-mesh for the optics, 126 bands, k·p interpolation between the k-points): 84 s on 4 vCPUs (AMD EPYC)."]}}